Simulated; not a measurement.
{"formula": "Mg2HfTaN4", "space_group": "P2/m", "property": "plasma frequency and Fermi velocity", "method": {"name": "r²SCAN", "program": "The DFT code and BoltzTraP2 26.3.1", "known_error": "In our tests on 28 metals, its plasma frequencies missed the measured ones by 13% in the median and were mostly too high, most of all in the magnets Fe and FeSn, at 1.7 and 2.6 times the measured."}, "notes": ["BoltzTraP2 interpolated the bands from 666 irreducible k-points. The sums over the Fermi surface are at 300 K, without spin–orbit coupling. The plasma frequency is Drude's, unscreened. All electrons are taken to have one mean free path λ, which isn't calculated. Correlations that make electrons heavier are left out."], "values": {"plasma_frequency_eV": 4.28, "rms_fermi_velocity_1e5_m_per_s": 6.18, "resistivity_times_mean_free_path_1e-16_ohm_m2": 17.1, "lowest_plasma_frequency_eV": 3.06, "highest_plasma_frequency_eV": 5.18, "resistivity_times_mean_free_path_along_best_axis_1e-16_ohm_m2": 11.9, "resistivity_times_mean_free_path_along_worst_axis_1e-16_ohm_m2": 30.8}, "structure": {"cell": {"a": 5.401, "b": 3.107, "c": 5.429, "beta": 109.21}, "sites": [["Mg", "1a", 0, 0, 0], ["Mg", "1e", 0.5, 0.5, 0], ["Hf", "1f", 0, 0.5, 0.5], ["Ta", "1g", 0.5, 0, 0.5], ["N", "2m", 0.2541, 0, 0.7398], ["N", "2n", 0.2574, 0.5, 0.259]], "relaxed_in": "r²SCAN", "starting_structure": "a calculated one from the Alexandria database"}, "ground_state": {"method": "r²SCAN", "program": "dft", "energy_above_hull_meV_per_atom": 67, "magnetic_order": "none"}, "notes_on_the_results": {"notes": ["The plasma frequency is 5.18 eV along b, 4.35 along a and 3.06 normal to the ab plane, with a root mean square of 4.28. On their own k-mesh, these sums have 0.20 states per eV and atom at the Fermi level.", "The resistivity times λ is 11.9 × 10⁻¹⁶ Ω m² along b, 16.9 along a and 30.8 normal to the ab plane, with a harmonic mean of 17.1."]}, "run_times": {"this_property": ["r²SCAN single point with band energies, 3 runs (8 atoms, 490 k-points): from 9 s (bands at 241 k-points) to 11 s (bands at 666 k-points) on 16 vCPUs (AMD EPYC), summing to 30 s.", "BoltzTraP2, band interpolation and Boltzmann transport, 2 runs (8 atoms, 2 bands): 5 s (241 irreducible k-points) and 5 s (666 irreducible k-points) on 4 vCPUs (AMD EPYC).", "Together these used 8.7 vCPU-minutes."]}}